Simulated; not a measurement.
{"formula": "SrSnS2", "space_group": "Pmn2_1", "property": "band gap", "method": {"name": "HSE06, without phonons or spin–orbit coupling, but for the values that name the coupling", "program": "dft", "known_error": "In our tests on 150 semiconductors to which it gave 1 to 4 eV, HSE06 missed the measured gap by 0.3 eV on average, and was up to about 1 eV too narrow in ionic ones."}, "notes": ["HSE06's band edges were sought on its k-mesh, at points where the ground state's bands lie at or near their edges, and where its own levels pointed to a narrower gap. So a place that symmetry doesn't fix is usually taken from those bands, and is only rough.", "The change that spin–orbit coupling makes to the gap is from HSE06 made self-consistent with it.", "Coordinates of k are in the reciprocal axes of the conventional cell."], "values": {"band_gap_eV": 1.08, "gap_type": "indirect, but nearly direct", "valence_top_at": "near k = (0, 0.5, 0.46)", "conduction_bottom_at": "near k = (0, 0, 0.46)", "least_direct_gap_eV": 1.11, "least_direct_gap_at": "near k = (0, 0.5, 0.46)", "band_gap_with_spin_orbit_eV": 1.04, "least_direct_gap_with_spin_orbit_eV": 1.07}, "structure": {"cell": {"a": 4.156, "b": 11.853, "c": 4.254}, "sites": [["Sr", "2a", 0, 0.13, 0], ["Sn", "2a", 0, 0.6248, -0.0133], ["S", "2a", 0, 0.3798, 0.9012], ["S", "2a", 0, 0.8746, 0.0031]], "relaxed_in": "r²SCAN+rVV10", "starting_structure": "a calculated one from the Open Quantum Materials Database"}, "ground_state": {"method": "r²SCAN+rVV10", "program": "dft", "energy_above_hull_meV_per_atom": 65, "band_gap_eV": 0.83, "band_gap_with_spin_orbit_eV": 0.8, "magnetic_order": "none"}, "notes_on_the_results": {"notes": ["At their nearest, the two edges' k-points lie 0.27 Å⁻¹ apart.", "The remaining notes are on the crystal's structure and ground state.", "The crystal lies 65 meV per atom above another structure of this formula, one built by analogy with a form of BaSnS₂, in space group P2_1/c."]}, "run_times": {"this_property": ["HSE06 single point with band energies, 2 runs (8 atoms): 10 s (18 k-points, bands at 2 k-points) and 25 s (96 k-points, bands at 3 k-points) on 16 vCPUs (AMD EPYC).", "HSE06+SOC single point with band energies (8 atoms, 18 k-points, bands at 2 k-points): 39 s on 16 vCPUs (AMD EPYC).", "Together these used 20 vCPU-minutes."]}}